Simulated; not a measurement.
{"formula": "Ba2CaWO6", "space_group": "I4/m", "property": "point defect", "of": {"defect": "W vacancy"}, "method": {"name": "r²SCAN supercell at one k-point, searched from several starting structures in PBEsol, corrected for its size, and set against HSE06's band edges", "program": "VASP 6.6.1, with our DFT code for the band edges and the permittivity, and pydefect 0.10.1 for the correction", "known_error": "This sort of defect wasn't checked systematically, but donors' levels deeper than 0.1 eV were 0.4 eV from measured ones on average, and anion vacancies' 0.6 eV; formation energies were 0.5 eV off for Schottky and Frenkel pairs, nearly all in halides, and a like calculation of neutral oxygen vacancies was 0.8 eV off."}, "notes": ["Charges from +4 to −6 were calculated, in a supercell of 60 atoms whose images lie 10.3 Å apart. There, at one mean-value k-point, away from Γ, VASP relaxed 89 defect structures with PBEsol, and then, with r²SCAN, the best at each charge that the defect held. A relaxation stops, often at its first step in the second functional, once it is predicted to gain under 4 meV more in the first or 8 meV in the second, and that gain is counted. One that runs out of steps may have up to 50 meV left. The size correction (after Kumagai and Oba) uses a static permittivity of 24 to 27 by axis.", "The band edges are HSE06's, by our DFT code, 4.3 eV apart. Aligned by the mean electrostatic potential, HSE06's valence-band top lies 0.72 eV below r²SCAN's, and its conduction-band bottom 0.35 eV above r²SCAN's, whose gap is 3.25 eV with the supercell's settings. These values leave out spin–orbit coupling, which narrows the ground state's gap by 0.02 eV. Unless it is said below, a deep level stays put while those edges move, so its depth changes by that edge's shift.", "Only the nearest neighbours are listed, so longer bonds may be left out.", "The remaining notes are on the crystal's structure and ground state.", "In a wide-gap oxide of Ti, V, Nb, Ta, Mo or W, the gap in r²SCAN is typically 0 to 15% below the measured edge of absorption, by our tests."], "caution": "Some of these results are doubtful; see the notes after them.", "values": {"stable_charges": null, "transition_levels": null}, "structure": {"cell": {"a": 5.928, "c": 8.44}, "sites": [["Ba", "4d", 0, 0.5, 0.25], ["Ca", "2a", 0, 0, 0], ["W", "2b", 0, 0, 0.5], ["O", "4e", 0, 0, 0.2716], ["O", "8h", 0.2442, 0.2998, 0]], "relaxed_in": "r²SCAN", "starting_structure": "a measured one from the Crystallography Open Database"}, "ground_state": {"method": "r²SCAN", "program": "our DFT code", "energy_above_hull_meV_per_atom": 0, "magnetic_order": "none"}, "notes_on_the_results": {"notes": ["The defect's levels aren't settled, since at a charge of −1 a run didn't finish or didn't settle.", "The study goes on without counting those runs of the defect, so none of the numbers below is settled. As the Fermi level rises through the gap, the defect's charge goes from +4 to +3, then +1, then 0, then −2, then −4, then −5, then −6. (+4/+3) lies 0.40 eV above the valence-band top and 3.92 eV below the conduction-band bottom. (+3/+1) lies 1.75 eV above the valence-band top and 2.58 eV below the conduction-band bottom. It takes more than one electron at once (negative U), and there the charge +2 lies 0.33 eV higher. (+1/0) lies 2.00 eV above the valence-band top and 2.33 eV below the conduction-band bottom. (0/−2) lies 2.27 eV above the valence-band top and 2.06 eV below the conduction-band bottom. It takes more than one electron at once, but there the charge −1 lies 0.08 eV higher, so near that a negative U isn't shown. (−2/−4) lies 2.79 eV above the valence-band top and 1.54 eV below the conduction-band bottom. It takes more than one electron at once (negative U), and there the charge −3 lies 0.28 eV higher. (−4/−5) lies 2.93 eV above the valence-band top and 1.40 eV below the conduction-band bottom. (−5/−6) lies 2.94 eV above the valence-band top and 1.39 eV below the conduction-band bottom: its hole traps itself on a single O (one with 4 Ba and 1 Ca neighbours). That comes from the closed shell's own orbital, counted from the band edge, which avoids the self-interaction that spreads such a carrier. This level moves with that edge, so HSE06's shift is no part of its depth.", "At a charge of −6, its 6 nearest O (at first 1.93 Å away) move about 0.3 Å outwards. At a charge of −4, its 6 nearest O (at first 1.93 Å away) move by 0.1 to 0.4 Å outwards, and two O have formed a bond of 1.50 Å. At a charge of −2, one O atom nearby moves 1.5 Å towards the site, and then has 2 O at 1.46 to 1.50 Å. At a charge of 0, one O atom nearby moves 1.5 Å, and then has 2 O at 1.45 to 1.47 Å, while 2 other O atoms move 0.8 Å, and 5 atoms have between them formed 3 O–O bonds of 1.45 to 1.50 Å. At a charge of +1, with one unpaired electron and 66% of the atoms' spin on two O, one O atom nearby moves 1.4 Å, and then has 2 O at 1.43 to 1.47 Å, while 2 other O atoms move 0.7 to 0.8 Å, and 5 atoms have between them formed 3 O–O bonds of 1.43 to 1.47 Å. At a charge of −5 the defect has the trapped hole. 71% of its orbital is on one O, with 7% on one Ca nearby. The O's bond to Ca, of 2.11 Å, lengthens by 0.04 Å, and its 4 bonds to Ba, of 2.54 to 2.74 Å, lengthen by between 0.08 and 0.15 Å.", "Formation energy, not settled: 6.12 eV with the Fermi level in mid-gap (0.23 eV at the valence-band top and −3.86 eV at the conduction-band bottom), under the conditions of growth that favour the defect most, with a chemical potential, counted from the element at 0 K, of −9.96 eV for W, in equilibrium with O₂ gas at 1000 K and 1 bar, solid CaO from the Materials Project and solid BaO from the Materials Project. Under the conditions that favour it least, it costs 9.96 eV more. Where the energy is below zero, the defect would form until it had moved the Fermi level.", "At a charge of −2 the defect can capture a hole from the valence-band top, which frees 2.19 eV. Its luminescence isn't settled, since its levels aren't, so these numbers are only for information. The atoms then move, by 10.3 amu^½ Å in mass-weighted distance, and give 0.81 eV to phonons, so the emission peaks at 1.38 eV. Of that relaxation, 0.37 eV is the correction for the cell's size, mostly for the ions' polarisation beyond it. The motion and its forces are only those within the cell. By the forces that set off that motion, the phonons' mean energy is 42 meV, and so the Huang–Rhys factor is 19. That makes the band 0.43 eV wide at half its height in the cold, and 0.53 eV at 300 K. The two states' parabolas cross 0.58 eV up, which is the classical barrier to capture without light. Any error in HSE06's gap passes into these energies. This capture is at the level (−1/−2), 2.19 eV above the valence-band top and 2.13 eV below the conduction-band bottom. That isn't among the levels above, since the state at a charge of −1 misses being stable by 0.08 eV where it comes nearest. In that state, with one unpaired electron and 82% of the atoms' spin on two O, one O atom nearby moves 1.5 Å, and then has 2 O at 1.44 to 1.47 Å.", "At a charge of −1, −5 and −6 at least one starting structure didn't settle, or rearranged the whole cell, and is left out. At a charge of −4 or above, the vacancy's holes can bond the anions around it in many ways. So further starting structures brought those anions together, or moved one towards the empty site. The most promising new structures, if any, were also relaxed in r²SCAN, and count where it finds them clearly lower. A still lower one isn't ruled out. At a charge of −6 the correction for the cell's size is 5.0 eV. It takes the charge as a point, and hasn't been tested here at so high a charge, so what rests on that state is less sure than usual."]}, "run_times": {"this_property": ["Our DFT code, HSE06 single point with band energies (10 atoms, 4×4×4 k-mesh, bands at 1 k-point): 28 s on 16 vCPUs (AMD EPYC).", "Our DFT code, r²SCAN single point with band energies (10 atoms, 5×5×5 k-mesh, bands at 4 k-points): 5 s on 4 vCPUs (AMD EPYC).", "Our DFT code, r²SCAN DFPT Γ-point phonons, permittivity and Born charges with their ground state (10 atoms, 4×4×4 k-mesh, further k-points of its own for the field's response): 15 s on 16 vCPUs (AMD EPYC).", "pydefect, finite-size charge corrections, 102 runs: 1 to 4 s each on 4 vCPUs, summing to 3.9 min.", "Its runs, timed or not, include those on the perfect crystal, and any on an element, but not those behind its hull of competing phases."]}}